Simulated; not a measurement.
{"formula": "GaV2O5", "space_group": "C2/c", "property": "surface energy and band edges", "of": {"face": "(1 1 -1)", "terminations": ["half a plane of O, with O at 0.16 Å, Ga at 0.46 Å, V at 1.07 Å, Ga at 1.67 Å, O at 1.98 Å, 2 O at 2.16 Å and O at 2.79 Å beneath it as cut", "half a plane of O, with O at 0.60 Å, O at 0.69 Å, 3 V at 1.40 Å, O at 2.11 Å, O at 2.19 Å, 2 O at 2.82 Å and O at 3.00 Å beneath it as cut"]}, "method": {"name": "r²SCAN+U (U = 1 eV on V) on a slab", "program": "dft"}, "notes": ["The cut leaves half of one plane on each side, and a face that ends in a whole plane can have very different values.", "The cut breaks 7.9 V–O (1.94 to 2.04 Å) and 5.3 Ga–O (1.80 to 1.81 Å) bonds per nm², for the two new faces together.", "The slab's two sides differ, so its energy and stress are their means, and any pair of numbers is in the order of the terminations.", "In the slab, the orbitals that have a U started from the crystal's own filling. The free atoms were slightly shaken. The outer ions' other fillings weren't searched, and one may lie lower.", "The slab is bare and stoichiometric. A learned potential (PET-OMat) chose its cut and starting positions, from which r²SCAN+U relaxed it, with its middle held.", "The remaining notes are on the crystal's structure and ground state.", "In our tests on oxides, the gap in r²SCAN with a U missed measured ones by 0.5 eV on average, and was about as often too wide as too narrow.", "r²SCAN+U can choose the wrong magnetic order, or give one to a crystal that really has none."], "caution": "Some of these results are doubtful; see the notes after them.", "values": {"mean_surface_energy_J_per_m2": null, "ionisation_energy_eV": null, "electron_affinity_eV": null}, "structure": {"cell": {"a": 7.597, "b": 7.853, "c": 7.428, "beta": 121.1}, "sites": [["Ga", "4e", 0, 0.3705, 0.25], ["V", "4a", 0, 0, 0], ["V", "4c", 0.25, 0.25, 0], ["O", "4e", 0, 0.8911, 0.25], ["O", "8f", 0.0363, 0.2452, 0.0691], ["O", "8f", 0.2189, 0.488, 0.8883]], "relaxed_in": "r²SCAN+U (U = 1 eV on V)", "starting_structure": "a calculated one from the Alexandria database", "slab": {"atoms": 48, "thickness_A": 15.1, "surface_cell": {"a": 5.46, "b": 7.39, "gamma": 69.3}}}, "ground_state": {"method": "r²SCAN+U", "program": "dft", "energy_above_hull_meV_per_atom": 112, "magnetic_order": "antiferromagnetic"}, "notes_on_the_results": {"notes": ["The slab, or the cell that it's set against, may not have kept the crystal's state of spins and orbitals. So its figures are unreliable, and none is given as a value.", "The remaining notes are on the crystal's structure and ground state.", "Another structure of this formula, one from the Materials Project in space group P-1, lies 111 meV per atom below the crystal."], "on_the_method": {"known_error": "None applies, since it gives no value."}}, "run_times": {"this_property": ["The learned potential PET-OMat, first guess at the structure, which DFT may not use (16 atoms): 8 s on 4 vCPUs (Intel Xeon).", "The learned potential PET-OMat, screening and relaxations of candidate slabs, 3 runs (at most 96 atoms): from 2.2 min (1 face) to 6.8 min (12 faces) on 16 vCPUs (Intel Xeon), summing to 12 min.", "r²SCAN+U relaxation in a fixed cell, 7 runs (spin-polarised): from 57 s (16 atoms, 168 k-points, 7 steps) to 12 min (96 atoms, 15 k-points, cell with vacuum, 7 steps) on 16 vCPUs, summing to 32 min.", "r²SCAN+U single point, 11 runs (spin-polarised): from 16 s (16 atoms, 168 k-points) to 23 min (64 atoms, 80 k-points, cell with vacuum) on 16 vCPUs, summing to 39 min.", "r²SCAN+U single point with band energies, 2 runs (spin-polarised): 9 s (16 atoms, 100 k-points, bands at 1 k-point) and 12 min (96 atoms, 18 k-points, bands at 22 k-points, cell with vacuum) on 16 vCPUs.", "r²SCAN+U single point with band energies (16 atoms, 45 k-points, bands at 1 k-point, spin-polarised): 24 s on 4 vCPUs (Intel Xeon).", "HSE06 single point with band energies (16 atoms, 45 k-points, bands at 2 k-points, spin-polarised): 48 s on 16 vCPUs (AMD EPYC).", "HSE06 single point, unfinished (64 atoms, 6 k-points, spin-polarised, cell with vacuum): 20 h on 16 vCPUs (AMD EPYC).", "Together these used 345 vCPU-hours.", "These runs were for 3 cuts of its faces together."]}}